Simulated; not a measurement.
{"formula": "K3IrO4", "space_group": "I4/mmm", "property": "magnetic ordering temperature, exchange couplings and magnons", "method": {"name": "r²SCAN fit to collinear orders' energies, with a classical Monte Carlo", "program": "The DFT code and UppASD 6.0.2", "known_error": "On insulators in our tests, it came within a quarter of the measured ordering temperature for 8 of 17, and was mostly too high."}, "notes": ["These values belong to the calculated collinear order, which may well not be the real one, and another order would have others.", "The couplings are from the energies of collinear orders, with the relaxed crystal held. 14 runs were made, in cells of up to 32 atoms. The k-meshes have 32 to 72 points.", "The model leaves out anisotropy, which can hold a collinear order against a small gain.", "The Curie–Weiss temperature is much rougher than an ordering temperature, and can have the wrong sign where couplings compete.", "A coupling's neighbours are the number of such pairs that an atom of its first site has, on average.", "With the same couplings, quantum spins S would have mean-field and Curie–Weiss temperatures (S + 1)/S times as large as these classical ones.", "The values leave out spin–orbit coupling.", "The remaining notes are on the crystal's structure and ground state.", "The ground state's two gaps alone don't show whether spin–orbit coupling has inverted the bands.", "The magnetic orders were compared without spin–orbit coupling, which is strong on Ir, and can change which is lowest.", "r²SCAN can choose the wrong magnetic order, or give one to a crystal that really has none."], "caution": "Some of these results are doubtful; see the notes after them.", "values": {"curie_temperature_K": null, "mean_field_temperature_K": null, "curie_weiss_temperature_K": 0.038, "model_keeps_the_order": false, "magnon_bandwidth_meV": null, "mean_spins_with_what_they_induce_μB": {"Ir": 2.0}, "chief_couplings": [{"pair": "Ir–Ir", "distance_Å": 5.69, "neighbours": 8, "J_meV": 0.1}, {"pair": "Ir–Ir", "distance_Å": 6.3, "neighbours": 4, "J_meV": -0.1}, {"pair": "Ir–Ir", "distance_Å": 7.08, "neighbours": 2, "J_meV": -0.05}, {"pair": "Ir–Ir", "distance_Å": 8.91, "neighbours": 4, "J_meV": -0.07}]}, "structure": {"cell": {"a": 6.299, "c": 7.078}, "sites": [["K", "2a", 0, 0, 0], ["K", "4d", 0, 0.5, 0.25], ["Ir", "2b", 0, 0, 0.5], ["O", "8h", 0.2924, 0.2924, 0]], "relaxed_in": "r²SCAN", "starting_structure": "a calculated one from the Alexandria database"}, "ground_state": {"method": "r²SCAN", "program": "dft", "energy_above_hull_meV_per_atom": 0, "magnetic_order": "ferromagnetic", "kind_of_order_is_decided_in_this_method": false}, "notes_on_the_results": {"notes": ["They are fitted to E = −Σ J e·e over pairs of unit vectors, so a positive J favours parallel spins. There are 4 couplings, out to 8.9 Å, which take in those of longer bonds. The fit misses the energies by 0.00 meV per spin, where those energies span 0.97 meV per spin. One of the orders lies 0.18 meV per spin below the calculated order.", "All of one atom's couplings add up to: Ir +0.01 meV.", "Cooled in UppASD, the model ends in another collinear order, 0.19 meV per spin below this order. That gain is 97.5% of the cooled state's energy. In that state the Ir–Ir pairs at 5.69 Å that are parallel in this order have a mean cosine of 0.00, and the Ir–Ir pairs at 8.91 Å that are parallel in this order have a mean cosine of −1.00.", "In a classical Monte Carlo (UppASD) the cooled state orders at 0.63 K, against 1.5 K in mean field. Since that state isn't the collinear order that was calculated, neither of its temperatures is given as a value. The order's stiffness depends on distant couplings, which stand in for all longer ones, so the Monte Carlo's figure is rough.", "The remaining notes are on the crystal's structure and ground state.", "The magnetic order is undecided, since the lowest states are too close to rank with confidence.", "The gap depends on the order: in r²SCAN and on the same k-points, another state, with opposed spins and no net moment, has a gap that is 0.19 eV wider.", "Without a U, the gap in r²SCAN of a compound with moments on an open d shell can be several times too narrow."]}, "run_times": {"this_property": ["r²SCAN single point, 10 runs (spin-polarised): from 9 s (16 atoms, 64 k-points) to 18 s (32 atoms, 36 k-points) on 16 vCPUs (Intel Xeon), summing to 2.1 min.", "r²SCAN single point, 4 runs (16 atoms, spin-polarised): from 15 s (64 k-points) to 17 s (72 k-points) on 4 vCPUs (Intel Xeon), summing to 65 s.", "UppASD, classical Heisenberg Monte Carlo temperature scan with the model's ground state (1 spin and 9 couplings per cell, supercells of some thousands of spins): 26 s on 16 vCPUs (Intel Xeon).", "Together these used 45 vCPU-minutes."]}}